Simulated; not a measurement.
{"material": "Rh₂Sb on β-Ga₂O₃(001)", "family": "contacts to zinc oxide and gallium oxide", "design": {"semiconductor": "beta-Ga2O3", "face": "(001)", "contact": "Rh2Sb"}, "name": "Rh₂Sb on β-Ga₂O₃(001)", "semiconductor": "beta-Ga2O3", "semiconductor_face": "(001)", "contact": "Rh2Sb", "contact_structure": "relaxed from COD 7222905", "contact_space_group": "Pnma", "spin": "none, so any magnetic order is left out", "terminating_element": null, "segregated_element": null, "method": "Periodic cells of alternating semiconductor and contact, each with two interfaces and its own orientation of the contact, which takes the strain. The learned potential PET-MAD chose each cell's endings and arrangement. The DFT code then relaxed all but the semiconductor's middle in r²SCAN (PAW, 480 eV). A barrier joins r²SCAN's Fermi level to the bulk's HSE06 band edges through the electrostatic potential in that middle. It and the interface energy are means of the cell's two interfaces. The interface energy is against the bulk semiconductor and the strained contact, whose strain energy is the learned potential's, at the chemical potentials given, which are in the middle of any range that is left free, and against the pure element for any added atoms. That with no reservoir has each cell at the potentials that favour it least, of those that the two crystals allow. A relaxation has settled once its forces are under 0.12 eV/Å and the next step promises under 0.03 eV, or once they are under 0.35 eV/Å and two steps have gained under 0.03 eV.", "check_against_measurements": {"summary": "This method failed its comparison with measurements on such contacts. Against published electron barriers of 28 contacts on ZnO and β-Ga₂O₃, it was 0.57 eV off (root mean square), and 0.28 eV too low on average. The difference between two contacts was 0.75 eV off, which is worse than the 0.25 eV of predicting none, as it makes barriers vary with the metal far more than measured ones do. Compounds and interface energies are unchecked. That comparison came before the search was made to favour stoichiometric faces, and a rerun of most of its cases was still worse than predicting none. The calculated gaps of ZnO and β-Ga₂O₃ are only 2.50 and 4.19 eV, against a measured 3.35 (as quoted in Allen's thesis, University of Canterbury, 2008) and 4.88 (as quoted by Mock et al., Physical Review B 96, 245205, 2017), so hole barriers are probably too low. So these values are this method's, and aren't known to be a real contact's.", "properties": {}}, "notes": ["every interface is clean and at 0 K; the search lets the outer 3 to 4 Å of each crystal mix, which for a reactive metal can take up most or all of the contact, as that may be only 11 Å thick", "the search is short and can miss the lowest arrangement, and the barriers have no image lowering or band bending", "the k-mesh is shifted to leave out the zone's centre, so states at a band's very edge aren't sampled; a negative barrier means that the Fermi level lies in the band, and its size is rough", "in choosing the cells, any more or less O than a stoichiometric face has was priced at whichever end of the semiconductor's range of chemical potentials favours it least"], "caution": "Some of these results are doubtful; see the notes after them.", "electron_barrier_eV": 1.33, "hole_barrier_eV": 2.86, "hse06_band_gap_eV": 4.19, "interface_energy_J_per_m2": 1.66, "interface_energy_with_no_reservoir_J_per_m2": 1.86, "values_are": "means over the cells", "cells_without_a_result": 0, "barrier_standard_error_eV": 0.26, "barrier_standard_error_is": "from the difference between a cell's two interfaces", "chemical_potentials_against_the_elements_eV": {"Ga": -2.61, "O": -1.74, "Rh": -0.28, "Sb": -0.55}, "cells": [{"contact_face": "(001)", "contact_strains_percent": [4.7, -2.1], "area_angstrom2": 74.5, "formula": "Ga64O96Rh54Sb30", "electron_barrier_eV": 1.57, "hole_barrier_eV": 2.61, "interface_energy_J_per_m2": 1.66, "k_mesh": [4, 2, 1], "largest_force_eV_per_angstrom": 0.118, "relaxation_settled": true, "thickest_mixed_layer_angstrom": 0.0, "contact_atoms": 84, "contact_atoms_over_3.6_angstrom_from_the_semiconductors": 66, "structure_from_the_learned_potential": {"lattice_angstrom": [[-6.077, 0.0, 0.0], [0.0, -12.256, 0.0], [-1.678, 4.97, 42.349]], "species": ["Rh", "Rh", "Rh", "Rh", "Rh", "Rh", "Sb", "Sb", "Sb", "Rh", "Rh", "Rh", "Rh", "Sb", "Sb", "Sb", "Rh", "Rh", "O", "O", "O", "O", "Ga", "Ga", "Ga", "O", "Ga", "O", "O", "O", "Ga", "Ga", "Ga", "Ga", "O", "O", "O", "O", "O", "O", "O", "O", "Ga", "Ga", "Ga", "Ga", "O", "O", "O", "O", "Ga", "Ga", "Ga", "Ga", "O", "O", "O", "O", "O", "O", "O", "O", "Ga", "Ga", "Ga", "Ga", "O", "O", "O", "O", "Ga", "Ga", "Ga", "Ga", "O", "O", "O", "O", "O", "O", "O", "O", "Ga", "Ga", "Ga", "Ga", "O", "O", "O", "O", "Ga", "Ga", "Ga", "Ga", "O", "O", "O", "O", "O", "O", "O", "O", "Ga", "Ga", "Ga", "Ga", "O", "O", "O", "O", "Ga", "Ga", "Ga", "Ga", "O", "O", "O", "O", "O", "O", "O", "O", "Ga", "Ga", "Ga", "Ga", "O", "O", "O", "O", "Ga", "Ga", "Ga", "Ga", "O", "O", "O", "O", "O", "O", "O", "O", "Ga", "Ga", "Ga", "Ga", "O", "O", "O", "O", "Ga", "Ga", "Ga", "Ga", "O", "O", "O", "O", "O", "O", "O", "O", "Ga", "Ga", "Ga", "Ga", "O", "O", "O", "Ga", "O", "Ga", "Ga", "Ga", "O", "O", "O", "O", "Rh", "Rh", "Sb", "Sb", "Sb", "Rh", "Rh", "Rh", "Rh", "Sb", "Sb", "Sb", "Rh", "Rh", "Rh", "Rh", "Rh", "Rh", "Sb", "Sb", "Sb", "Rh", "Rh", "Rh", "Rh", "Rh", "Rh", "Sb", "Sb", "Sb", "Rh", "Rh", "Rh", "Rh", "Rh", "Rh", "Sb", "Sb", "Sb", "Rh", "Rh", "Rh", "Rh", "Rh", "Rh", "Sb", "Sb", "Sb", "Rh", "Rh", "Rh", "Rh", "Rh", "Rh", "Sb", "Sb", "Sb", "Rh", "Rh", "Rh", "Rh", "Rh", "Rh", "Sb", "Sb", "Sb"], "cartesian_positions_angstrom": [[-0.92, -9.016, -15.738], [-0.946, -0.805, -15.585], [-1.035, -4.86, -15.61], [-4.096, -4.882, -15.015], [-3.834, -8.956, -14.896], [-3.816, -0.816, -14.653], [-2.301, -11.072, -14.066], [-2.468, -6.822, -14.078], [-2.399, -2.949, -13.944], [-5.957, -7.006, -14.088], [-5.8, -10.938, -13.909], [-5.864, -2.899, -13.736], [-1.57, -8.918, -12.884], [-5.044, -8.857, -12.574], [-5.529, -5.117, -12.55], [-5.185, -0.661, -12.485], [-3.032, -4.968, -12.429], [-1.533, -1.435, -11.978], [-5.967, -5.875, -10.713], [-4.619, -12.266, -10.677], [-3.014, -5.939, -10.645], [-1.581, -12.149, -10.626], [-1.534, -8.909, -10.382], [-2.925, -2.659, -10.233], [-0.106, -2.647, -10.228], [-4.554, -3.58, -10.129], [-4.567, -8.961, -9.986], [-3.035, -9.927, -9.856], [-0.043, -9.923, -9.798], [-1.501, -3.794, -9.789], [-1.483, -5.696, -9.531], [-3.055, -11.828, -9.487], [-4.494, -5.577, -9.474], [-0.077, -11.815, -9.457], [-1.484, -7.581, -8.941], [-4.545, -7.545, -8.828], [-3.053, -1.451, -8.789], [-0.018, -1.442, -8.784], [-4.565, -11.631, -8.135], [-6.043, -5.502, -8.135], [-3.042, -5.503, -8.088], [-1.538, -11.642, -8.061], [-6.069, -7.411, -7.439], [-4.568, -1.3, -7.423], [-3.033, -7.402, -7.424], [-1.53, -1.281, -7.385], [-4.563, -3.217, -7.158], [-3.044, -9.309, -7.118], [-6.062, -9.312, -7.099], [-1.52, -3.189, -7.068], [-0.006, -4.186, -6.798], [-1.516, -10.284, -6.794], [-4.551, -10.321, -6.791], [-3.039, -4.172, -6.78], [-4.556, -7.044, -6.268], [-3.06, -0.918, -6.257], [-1.51, -7.054, -6.288], [0.006, -0.911, -6.257], [-4.555, -10.781, -5.027], [-3.04, -4.655, -5.021], [-1.52, -10.766, -5.029], [0.001, -4.655, -5.031], [-4.557, -7.505, -4.484], [-3.038, -1.377, -4.484], [-1.519, -7.505, -4.484], [0.0, -1.377, -4.484], [-4.557, -2.371, -4.196], [-3.038, -8.498, -4.196], [-1.519, -2.371, -4.196], [0.0, -8.498, -4.196], [-4.557, -4.28, -3.866], [-3.038, -10.408, -3.866], [-1.519, -4.28, -3.866], [0.0, -10.408, -3.866], [-4.557, -6.171, -3.178], [-3.038, -0.043, -3.178], [-1.519, -6.171, -3.178], [0.0, -0.043, -3.178], [-4.557, -10.242, -2.462], [-3.038, -4.115, -2.462], [-1.519, -10.242, -2.462], [0.0, -4.115, -2.462], [-4.557, -12.133, -1.775], [-3.038, -6.005, -1.775], [-1.519, -12.133, -1.775], [0.0, -6.005, -1.775], [-4.557, -1.787, -1.445], [-3.038, -7.915, -1.445], [-1.519, -1.787, -1.445], [0.0, -7.915, -1.445], [-4.557, -8.908, -1.156], [-3.038, -2.78, -1.156], [-1.519, -8.908, -1.156], [0.0, -2.78, -1.156], [-4.557, -5.652, -0.616], [-3.038, -11.78, -0.616], [-1.519, -5.652, -0.616], [0.0, -11.78, -0.616], [-4.557, -9.376, 0.616], [-3.038, -3.248, 0.616], [-1.519, -9.376, 0.616], [0.0, -3.248, 0.616], [-4.557, -6.119, 1.156], [-3.038, -12.247, 1.156], [-1.519, -6.119, 1.156], [0.0, -12.247, 1.156], [-4.557, -0.985, 1.445], [-3.038, -7.113, 1.445], [-1.519, -0.985, 1.445], [0.0, -7.113, 1.445], [-4.557, -2.894, 1.775], [-3.038, -9.022, 1.775], [-1.519, -2.894, 1.775], [0.0, -9.022, 1.775], [-4.557, -4.785, 2.462], [-3.038, -10.913, 2.462], [-1.519, -4.785, 2.462], [0.0, -10.913, 2.462], [-4.557, -8.857, 3.178], [-3.038, -2.729, 3.178], [-1.519, -8.857, 3.178], [0.0, -2.729, 3.178], [-4.557, -10.747, 3.866], [-3.038, -4.619, 3.866], [-1.519, -10.747, 3.866], [0.0, -4.619, 3.866], [-4.557, -0.401, 4.196], [-3.038, -6.529, 4.196], [-1.519, -0.401, 4.196], [0.0, -6.529, 4.196], [-4.557, -7.522, 4.484], [-3.038, -1.394, 4.484], [-1.519, -7.522, 4.484], [0.0, -1.394, 4.484], [-4.56, -4.245, 5.028], [-3.039, -10.371, 5.031], [-1.518, -4.26, 5.029], [0.002, -10.372, 5.022], [-4.559, -7.982, 6.269], [-3.045, -1.858, 6.257], [-1.528, -7.973, 6.288], [0.021, -1.852, 6.257], [-6.074, -10.855, 6.781], [-4.562, -4.706, 6.791], [-1.52, -4.743, 6.794], [-3.031, -10.841, 6.797], [-1.517, -11.838, 7.069], [-3.052, -5.715, 7.095], [-6.069, -5.718, 7.117], [-4.551, -11.811, 7.157], [-1.509, -1.491, 7.385], [-0.006, -7.625, 7.424], [-4.548, -1.472, 7.423], [-3.047, -7.616, 7.438], [-1.501, -3.385, 8.06], [-6.074, -9.524, 8.088], [-3.071, -9.525, 8.133], [-4.55, -3.395, 8.133], [-3.022, -1.329, 8.786], [-6.061, -1.319, 8.79], [-4.571, -7.481, 8.829], [-1.553, -7.446, 8.94], [-2.964, -3.213, 9.456], [-4.621, -9.45, 9.474], [-6.062, -3.198, 9.488], [-1.555, -9.332, 9.53], [-2.996, -5.105, 9.79], [-1.532, -11.233, 9.791], [-6.081, -5.099, 9.858], [-4.549, -6.064, 9.986], [-4.558, -11.445, 10.13], [-2.929, -0.12, 10.222], [-0.108, -0.113, 10.234], [-1.506, -6.117, 10.375], [-1.46, -2.882, 10.628], [-0.024, -9.089, 10.645], [-4.498, -2.765, 10.678], [-3.146, -9.148, 10.709], [-1.501, -1.335, 11.978], [-0.003, -10.041, 12.439], [-3.927, -2.098, 12.481], [-3.581, -9.899, 12.547], [-4.059, -6.154, 12.572], [-1.459, -6.103, 12.877], [-3.247, -12.115, 13.732], [-3.307, -4.073, 13.907], [-3.154, -8.008, 14.084], [-0.634, -12.068, 13.937], [-0.564, -8.189, 14.087], [-0.73, -3.95, 14.064], [-5.299, -1.944, 14.645], [-5.273, -6.054, 14.9], [-5.011, -10.13, 15.015], [-1.999, -10.151, 15.606], [-2.088, -1.951, 15.575], [-2.108, -5.996, 15.731], [-3.71, -8.112, 16.525], [-3.661, -12.172, 16.295], [-3.718, -3.966, 16.397], [-0.275, -8.094, 16.7], [-0.228, -12.19, 16.559], [-0.261, -3.977, 16.65], [-4.491, -10.195, 17.817], [-4.491, -1.915, 17.728], [-4.488, -6.018, 17.786], [-0.996, -10.175, 18.079], [-1.005, -1.933, 18.048], [-0.986, -6.024, 18.118], [-2.568, -8.096, 18.846], [-2.605, -12.181, 18.751], [-2.602, -3.979, 18.783], [-5.659, -8.086, 19.652], [-5.673, -12.183, 19.609], [-5.656, -3.991, 19.619], [-4.033, -10.127, 20.33], [-4.036, -1.954, 20.269], [-4.035, -6.048, 20.312], [-1.427, -10.125, 20.635], [-1.438, -1.963, 20.604], [-1.431, -6.047, 20.65], [-3.266, -8.083, 21.743], [-3.277, -12.177, 21.713], [-3.273, -3.998, 21.698], [-0.667, -8.091, 22.076], [-0.67, -12.174, 22.016], [-0.666, -3.995, 22.033], [-5.11, -10.117, 22.738], [-5.123, -1.959, 22.696], [-5.127, -6.054, 22.727], [-2.105, -10.12, 23.593], [-2.142, -1.948, 23.501], [-2.108, -6.065, 23.56], [-3.703, -8.109, 24.295], [-3.708, -12.127, 24.267], [-3.722, -4.02, 24.227], [-0.219, -8.13, 24.618], [-0.212, -12.107, 24.53], [-0.219, -4.028, 24.561], [-4.48, -10.11, 25.784], [-4.43, -1.952, 25.652], [-4.45, -6.067, 25.699], [-1.046, -10.129, 26.049], [-0.993, -1.932, 25.822], [-0.99, -6.077, 25.948]]}, "structure_relaxed_in_r2scan": {"lattice_angstrom": [[-6.077, 0.0, 0.0], [0.0, -12.256, 0.0], [-1.7, 4.904, 42.407]], "species": ["Rh", "Rh", "Rh", "Rh", "Rh", "Rh", "Sb", "Sb", "Sb", "Rh", "Rh", "Rh", "Rh", "Sb", "Sb", "Sb", "Rh", "Rh", "O", "O", "O", "O", "Ga", "Ga", "Ga", "O", "Ga", "O", "O", "O", "Ga", "Ga", "Ga", "Ga", "O", "O", "O", "O", "O", "O", "O", "O", "Ga", "Ga", "Ga", "Ga", "O", "O", "O", "O", "Ga", "Ga", "Ga", "Ga", "O", "O", "O", "O", "O", "O", "O", "O", "Ga", "Ga", "Ga", "Ga", "O", "O", "O", "O", "Ga", "Ga", "Ga", "Ga", "O", "O", "O", "O", "O", "O", "O", "O", "Ga", "Ga", "Ga", "Ga", "O", "O", "O", "O", "Ga", "Ga", "Ga", "Ga", "O", "O", "O", "O", "O", "O", "O", "O", "Ga", "Ga", "Ga", "Ga", "O", "O", "O", "O", "Ga", "Ga", "Ga", "Ga", "O", "O", "O", "O", "O", "O", "O", "O", "Ga", "Ga", "Ga", "Ga", "O", "O", "O", "O", "Ga", "Ga", "Ga", "Ga", "O", "O", "O", "O", "O", "O", "O", "O", "Ga", "Ga", "Ga", "Ga", "O", "O", "O", "O", "Ga", "Ga", "Ga", "Ga", "O", "O", "O", "O", "O", "O", "O", "O", "Ga", "Ga", "Ga", "Ga", "O", "O", "O", "Ga", "O", "Ga", "Ga", "Ga", "O", "O", "O", "O", "Rh", "Rh", "Sb", "Sb", "Sb", "Rh", "Rh", "Rh", "Rh", "Sb", "Sb", "Sb", "Rh", "Rh", "Rh", "Rh", "Rh", "Rh", "Sb", "Sb", "Sb", "Rh", "Rh", "Rh", "Rh", "Rh", "Rh", "Sb", "Sb", "Sb", "Rh", "Rh", "Rh", "Rh", "Rh", "Rh", "Sb", "Sb", "Sb", "Rh", "Rh", "Rh", "Rh", "Rh", "Rh", "Sb", "Sb", "Sb", "Rh", "Rh", "Rh", "Rh", "Rh", "Rh", "Sb", "Sb", "Sb", "Rh", "Rh", "Rh", "Rh", "Rh", "Rh", "Sb", "Sb", "Sb"], "cartesian_positions_angstrom": [[-0.904, -8.944, -15.755], [-0.979, -0.745, -15.635], [-0.986, -4.808, -15.711], [-4.111, -4.835, -15.008], [-3.835, -8.856, -14.842], [-3.806, -0.744, -14.626], [-2.307, -10.971, -14.113], [-2.438, -6.68, -14.056], [-2.331, -2.863, -14.091], [-5.945, -6.932, -14.08], [-5.815, -10.877, -13.914], [-5.832, -2.84, -13.732], [-1.573, -8.831, -12.921], [-5.089, -8.793, -12.545], [-5.462, -5.058, -12.538], [-5.196, -0.596, -12.493], [-2.965, -4.707, -12.408], [-1.506, -1.545, -11.926], [-5.95, -5.849, -10.725], [-4.637, -12.278, -10.662], [-3.013, -5.892, -10.668], [-1.583, -12.2, -10.631], [-1.541, -8.922, -10.404], [-2.934, -2.714, -10.192], [-0.11, -2.675, -10.182], [-4.569, -3.602, -10.035], [-4.576, -8.983, -9.999], [-3.037, -9.95, -9.878], [-0.06, -9.944, -9.797], [-1.498, -3.807, -9.698], [-1.483, -5.711, -9.558], [-3.058, -11.845, -9.501], [-4.481, -5.593, -9.481], [-0.09, -11.824, -9.454], [-1.486, -7.582, -8.94], [-4.542, -7.562, -8.828], [-3.058, -1.461, -8.775], [-0.023, -1.445, -8.754], [-4.566, -11.633, -8.129], [-6.038, -5.517, -8.125], [-3.048, -5.514, -8.076], [-1.545, -11.645, -8.057], [-6.068, -7.409, -7.451], [-4.57, -1.294, -7.423], [-3.032, -7.401, -7.434], [-1.534, -1.277, -7.384], [-4.566, -3.208, -7.112], [-3.043, -9.308, -7.113], [-6.061, -9.311, -7.092], [-1.522, -3.182, -7.024], [-0.009, -4.193, -6.804], [-1.516, -10.28, -6.803], [-4.55, -10.316, -6.798], [-3.041, -4.176, -6.783], [-4.556, -7.059, -6.263], [-3.061, -0.914, -6.247], [-1.51, -7.067, -6.283], [0.004, -0.904, -6.245], [-4.555, -10.762, -5.022], [-3.041, -4.647, -5.012], [-1.52, -10.749, -5.025], [0.0, -4.647, -5.022], [-4.557, -7.505, -4.484], [-3.038, -1.377, -4.484], [-1.519, -7.505, -4.484], [0.0, -1.377, -4.484], [-4.557, -2.371, -4.196], [-3.038, -8.498, -4.196], [-1.519, -2.371, -4.196], [0.0, -8.498, -4.196], [-4.557, -4.28, -3.866], [-3.038, -10.408, -3.866], [-1.519, -4.28, -3.866], [0.0, -10.408, -3.866], [-4.557, -6.171, -3.178], [-3.038, -0.043, -3.178], [-1.519, -6.171, -3.178], [0.0, -0.043, -3.178], [-4.557, -10.242, -2.462], [-3.038, -4.115, -2.462], [-1.519, -10.242, -2.462], [0.0, -4.115, -2.462], [-4.557, -12.133, -1.775], [-3.038, -6.005, -1.775], [-1.519, -12.133, -1.775], [0.0, -6.005, -1.775], [-4.557, -1.787, -1.445], [-3.038, -7.915, -1.445], [-1.519, -1.787, -1.445], [0.0, -7.915, -1.445], [-4.557, -8.908, -1.156], [-3.038, -2.78, -1.156], [-1.519, -8.908, -1.156], [0.0, -2.78, -1.156], [-4.557, -5.652, -0.616], [-3.038, -11.78, -0.616], [-1.519, -5.652, -0.616], [0.0, -11.78, -0.616], [-4.557, -9.376, 0.616], [-3.038, -3.248, 0.616], [-1.519, -9.376, 0.616], [0.0, -3.248, 0.616], [-4.557, -6.119, 1.156], [-3.038, -12.247, 1.156], [-1.519, -6.119, 1.156], [0.0, -12.247, 1.156], [-4.557, -0.985, 1.445], [-3.038, -7.113, 1.445], [-1.519, -0.985, 1.445], [0.0, -7.113, 1.445], [-4.557, -2.894, 1.775], [-3.038, -9.022, 1.775], [-1.519, -2.894, 1.775], [0.0, -9.022, 1.775], [-4.557, -4.785, 2.462], [-3.038, -10.913, 2.462], [-1.519, -4.785, 2.462], [0.0, -10.913, 2.462], [-4.557, -8.857, 3.178], [-3.038, -2.729, 3.178], [-1.519, -8.857, 3.178], [0.0, -2.729, 3.178], [-4.557, -10.747, 3.866], [-3.038, -4.619, 3.866], [-1.519, -10.747, 3.866], [0.0, -4.619, 3.866], [-4.557, -0.401, 4.196], [-3.038, -6.529, 4.196], [-1.519, -0.401, 4.196], [0.0, -6.529, 4.196], [-4.557, -7.522, 4.484], [-3.038, -1.394, 4.484], [-1.519, -7.522, 4.484], [0.0, -1.394, 4.484], [-4.56, -4.263, 5.021], [-3.038, -10.381, 5.022], [-1.518, -4.277, 5.024], [0.003, -10.38, 5.012], [-4.558, -7.97, 6.262], [-3.041, -1.864, 6.245], [-1.527, -7.961, 6.282], [0.024, -1.855, 6.248], [-6.073, -10.85, 6.783], [-4.563, -4.709, 6.796], [-1.522, -4.745, 6.802], [-3.028, -10.834, 6.803], [-1.514, -11.843, 7.027], [-3.053, -5.716, 7.086], [-6.071, -5.718, 7.108], [-4.548, -11.817, 7.114], [-1.504, -1.491, 7.384], [-0.005, -7.624, 7.433], [-4.543, -1.475, 7.423], [-3.046, -7.616, 7.448], [-1.491, -3.379, 8.055], [-6.066, -9.513, 8.075], [-3.074, -9.51, 8.123], [-4.546, -3.392, 8.125], [-3.012, -1.322, 8.758], [-6.056, -1.308, 8.775], [-4.57, -7.463, 8.823], [-1.548, -7.442, 8.933], [-2.944, -3.201, 9.453], [-4.63, -9.431, 9.478], [-6.054, -3.181, 9.497], [-1.552, -9.313, 9.553], [-2.974, -5.082, 9.785], [-1.538, -11.216, 9.706], [-6.073, -5.076, 9.867], [-4.534, -6.042, 9.993], [-4.544, -11.422, 10.043], [-2.925, -0.094, 10.188], [-0.102, -0.056, 10.193], [-1.492, -6.102, 10.395], [-1.451, -2.831, 10.629], [-0.022, -9.121, 10.661], [-4.475, -2.751, 10.656], [-3.16, -9.165, 10.718], [-1.517, -1.235, 11.932], [-0.064, -10.283, 12.41], [-3.927, -2.141, 12.478], [-3.642, -9.937, 12.538], [-4.012, -6.197, 12.539], [-1.453, -6.163, 12.911], [-3.272, -12.158, 13.721], [-3.285, -4.107, 13.902], [-3.153, -8.057, 14.071], [-0.7, -12.132, 14.081], [-0.583, -8.309, 14.046], [-0.72, -4.021, 14.104], [-5.3, -1.992, 14.619], [-5.265, -6.131, 14.832], [-4.988, -10.154, 15.002], [-2.036, -10.178, 15.7], [-2.044, -1.984, 15.627], [-2.118, -6.04, 15.745], [-3.75, -8.137, 16.512], [-3.692, -12.218, 16.304], [-3.722, -3.993, 16.394], [-0.303, -8.126, 16.686], [-0.23, -12.202, 16.632], [-0.241, -4.006, 16.666], [-4.514, -10.219, 17.818], [-4.492, -1.955, 17.75], [-4.506, -6.039, 17.774], [-1.004, -10.178, 18.138], [-1.001, -1.974, 18.094], [-0.996, -6.048, 18.131], [-2.615, -8.109, 18.833], [-2.628, -12.209, 18.744], [-2.642, -4.011, 18.795], [-5.671, -8.096, 19.692], [-5.685, -12.194, 19.656], [-5.686, -4.008, 19.657], [-4.027, -10.136, 20.335], [-4.036, -1.974, 20.29], [-4.034, -6.059, 20.314], [-1.435, -10.136, 20.672], [-1.443, -1.978, 20.632], [-1.44, -6.054, 20.661], [-3.275, -8.092, 21.763], [-3.284, -12.19, 21.722], [-3.279, -4.016, 21.734], [-0.683, -8.097, 22.105], [-0.692, -12.189, 22.06], [-0.684, -4.011, 22.081], [-5.11, -10.132, 22.739], [-5.124, -1.974, 22.704], [-5.11, -6.062, 22.736], [-2.092, -10.12, 23.65], [-2.105, -1.963, 23.562], [-2.079, -6.062, 23.6], [-3.72, -8.101, 24.302], [-3.716, -12.152, 24.257], [-3.725, -4.026, 24.265], [-0.228, -8.122, 24.645], [-0.207, -12.112, 24.578], [-0.215, -4.036, 24.622], [-4.492, -10.131, 25.764], [-4.42, -1.95, 25.709], [-4.48, -6.071, 25.73], [-1.029, -10.116, 26.092], [-0.972, -1.939, 25.884], [-1.0, -6.085, 26.001]]}}, {"contact_face": "(001)", "contact_strains_percent": [7.0, -4.1], "area_angstrom2": 74.5, "formula": "Ga64O96Rh53Sb30", "electron_barrier_eV": 1.08, "hole_barrier_eV": 3.1, "interface_energy_J_per_m2": 1.66, "rough_electron_barriers_at_the_semiconductors_upper_and_lower_faces_from_the_field_in_its_middle_eV": [0.56, 1.6], "k_mesh": [4, 4, 1], "largest_force_eV_per_angstrom": 0.086, "relaxation_settled": true, "thickest_mixed_layer_angstrom": 0.0, "contact_atoms": 83, "contact_atoms_over_3.6_angstrom_from_the_semiconductors": 64, "structure_from_the_learned_potential": {"lattice_angstrom": [[4.557, 6.128, 0.0], [-7.596, 6.128, 0.0], [-4.732, -0.127, 42.166]], "species": ["Rh", "Rh", "Rh", "Rh", "Rh", "Rh", "Sb", "Sb", "Sb", "Rh", "Rh", "Rh", "Rh", "Sb", "Sb", "Rh", "Sb", "Rh", "O", "O", "O", "O", "Ga", "Ga", "Ga", "O", "Ga", "O", "O", "Ga", "O", "Ga", "Ga", "Ga", "O", "O", "O", "O", "O", "O", "O", "O", "Ga", "Ga", "Ga", "Ga", "O", "O", "O", "O", "Ga", "Ga", "Ga", "Ga", "O", "O", "O", "O", "O", "O", "O", "O", "Ga", "Ga", "Ga", "Ga", "O", "O", "O", "O", "Ga", "Ga", "Ga", "Ga", "O", "O", "O", "O", "O", "O", "O", "O", "Ga", "Ga", "Ga", "Ga", "O", "O", "O", "O", "Ga", "Ga", "Ga", "Ga", "O", "O", "O", "O", "O", "O", "O", "O", "Ga", "Ga", "Ga", "Ga", "O", "O", "O", "O", "Ga", "Ga", "Ga", "Ga", "O", "O", "O", "O", "O", "O", "O", "O", "Ga", "Ga", "Ga", "Ga", "O", "O", "O", "O", "Ga", "Ga", "Ga", "Ga", "O", "O", "O", "O", "O", "O", "O", "O", "Ga", "Ga", "Ga", "Ga", "O", "O", "O", "O", "Ga", "Ga", "Ga", "Ga", "O", "O", "O", "O", "O", "O", "O", "O", "Ga", "Ga", "Ga", "Ga", "Ga", "O", "O", "O", "O", "Ga", "Ga", "Ga", "O", "O", "O", "O", "Rh", "Sb", "Sb", "Sb", "Rh", "Rh", "Rh", "Sb", "Rh", "Sb", "Sb", "Rh", "Rh", "Rh", "Rh", "Rh", "Rh", "Sb", "Sb", "Sb", "Rh", "Rh", "Rh", "Rh", "Rh", "Rh", "Sb", "Sb", "Sb", "Rh", "Rh", "Rh", "Rh", "Rh", "Rh", "Sb", "Sb", "Sb", "Rh", "Rh", "Rh", "Rh", "Rh", "Rh", "Sb", "Sb", "Sb", "Rh", "Rh", "Rh", "Rh", "Rh", "Rh", "Sb", "Sb", "Sb", "Rh", "Rh", "Rh", "Rh", "Rh", "Rh", "Sb", "Sb", "Sb"], "cartesian_positions_angstrom": [[2.13, 7.864, -15.613], [-3.616, 5.525, -15.5], [-4.498, 9.707, -15.516], [-1.814, 10.712, -15.043], [0.325, 2.875, -14.777], [-0.979, 6.402, -14.661], [-2.75, 8.177, -13.963], [-0.421, 0.467, -14.036], [-1.913, 3.991, -14.012], [1.818, 5.475, -13.93], [-5.234, 7.211, -13.892], [0.144, 9.153, -13.749], [-3.388, 10.323, -12.742], [1.746, 3.294, -12.612], [0.301, 6.908, -12.518], [-1.961, 1.859, -12.439], [-5.578, 5.172, -12.359], [-3.128, 4.637, -11.82], [2.995, 6.441, -10.785], [-0.002, 6.21, -10.696], [-6.021, 6.29, -10.684], [-3.012, 6.274, -10.637], [-3.046, 9.546, -10.374], [-1.632, 3.355, -10.186], [0.079, 9.518, -10.102], [-1.478, 8.534, -10.068], [1.513, 3.268, -9.993], [-0.067, 2.383, -9.838], [-4.498, 8.499, -9.801], [-0.046, 0.434, -9.606], [1.476, 8.44, -9.61], [-1.531, 6.612, -9.483], [1.574, 6.556, -9.484], [-4.521, 6.606, -9.464], [-3.046, 10.822, -8.928], [1.524, 4.694, -8.837], [-1.511, 4.675, -8.819], [-4.562, 4.707, -8.775], [-6.082, 6.767, -8.131], [-0.027, 6.732, -8.118], [-3.018, 6.766, -8.084], [3.05, 6.715, -8.084], [-1.519, 10.989, -7.445], [3.052, 4.847, -7.411], [-0.025, 4.846, -7.403], [-3.037, 4.853, -7.388], [-1.51, 9.066, -7.166], [0.002, 2.936, -7.095], [-4.57, 9.075, -7.094], [-3.035, 2.952, -7.021], [0.001, 8.072, -6.801], [-1.518, 1.94, -6.795], [-3.034, 8.108, -6.792], [-6.08, 8.06, -6.786], [-3.025, 11.318, -6.278], [-4.568, 5.235, -6.256], [1.512, 5.21, -6.27], [-1.522, 5.232, -6.25], [-0.006, 7.605, -5.029], [-1.514, 1.466, -5.023], [-3.037, 7.626, -5.029], [-6.078, 7.6, -5.021], [-3.038, 10.878, -4.484], [-4.557, 4.751, -4.484], [1.519, 4.751, -4.484], [-1.519, 4.751, -4.484], [0.0, 3.757, -4.196], [-4.557, 9.885, -4.196], [-3.038, 3.757, -4.196], [-1.519, 9.885, -4.196], [0.0, 1.848, -3.866], [-4.557, 7.976, -3.866], [1.519, 7.976, -3.866], [-1.519, 7.976, -3.866], [-3.038, 12.213, -3.178], [-4.557, 6.085, -3.178], [1.519, 6.085, -3.178], [-1.519, 6.085, -3.178], [0.0, 8.141, -2.462], [-1.519, 2.013, -2.462], [-3.038, 8.141, -2.462], [-6.076, 8.141, -2.462], [0.0, 6.251, -1.775], [3.038, 6.251, -1.775], [-3.038, 6.251, -1.775], [-6.076, 6.251, -1.775], [0.0, 4.341, -1.445], [3.038, 4.341, -1.445], [-3.038, 4.341, -1.445], [-1.519, 10.469, -1.445], [0.0, 9.476, -1.156], [-1.519, 3.348, -1.156], [-3.038, 9.476, -1.156], [1.519, 3.348, -1.156], [0.0, 0.476, -0.616], [-4.557, 6.604, -0.616], [1.519, 6.604, -0.616], [-1.519, 6.604, -0.616], [0.0, 9.008, 0.616], [-1.519, 2.88, 0.616], [-3.038, 9.008, 0.616], [1.519, 2.88, 0.616], [0.0, 0.008, 1.156], [-4.557, 6.136, 1.156], [1.519, 6.136, 1.156], [-1.519, 6.136, 1.156], [0.0, 5.143, 1.445], [3.038, 5.143, 1.445], [-3.038, 5.143, 1.445], [-6.076, 5.143, 1.445], [0.0, 3.233, 1.775], [-4.557, 9.361, 1.775], [-3.038, 3.233, 1.775], [-1.519, 9.361, 1.775], [0.0, 1.343, 2.462], [-4.557, 7.471, 2.462], [1.519, 7.471, 2.462], [-1.519, 7.471, 2.462], [0.0, 9.527, 3.178], [-1.519, 3.399, 3.178], [-3.038, 9.527, 3.178], [1.519, 3.399, 3.178], [0.0, 7.636, 3.866], [-1.519, 1.509, 3.866], [-3.038, 7.636, 3.866], [-6.076, 7.636, 3.866], [0.0, 5.727, 4.196], [3.038, 5.727, 4.196], [-3.038, 5.727, 4.196], [-6.076, 5.727, 4.196], [-4.557, 4.734, 4.484], [-1.519, 4.734, 4.484], [-3.038, 10.861, 4.484], [1.519, 4.734, 4.484], [-0.026, 1.826, 5.083], [-4.556, 7.999, 5.04], [1.523, 8.045, 4.996], [-1.509, 8.008, 5.032], [-4.55, 4.279, 6.272], [-1.51, 4.259, 6.271], [-3.035, 10.459, 6.288], [1.535, 4.25, 6.247], [1.495, 7.638, 6.733], [-4.554, 7.491, 6.796], [-1.502, 7.561, 6.8], [-0.027, 1.391, 6.871], [-3.006, 6.542, 7.092], [-6.089, 6.548, 7.148], [0.038, 6.565, 7.134], [2.939, 6.581, 7.296], [0.023, 4.581, 7.392], [3.054, 4.57, 7.411], [-3.031, 4.652, 7.421], [-1.511, 10.786, 7.479], [-4.543, 8.831, 8.105], [-1.514, 8.891, 8.1], [0.049, 2.725, 8.176], [-2.987, 2.744, 8.136], [1.554, 4.764, 8.773], [-4.523, 4.843, 8.807], [-1.405, 4.827, 8.837], [-3.066, 10.964, 8.916], [-3.05, 9.018, 9.499], [1.603, 2.787, 9.554], [0.088, 9.144, 9.532], [1.72, 6.462, 9.315], [-1.442, 3.036, 9.695], [-2.971, 7.106, 9.842], [0.161, 7.225, 9.836], [3.146, 7.235, 10.046], [-5.984, 7.007, 10.025], [-1.376, 6.231, 10.054], [-4.418, 6.019, 10.336], [-3.008, 12.179, 10.433], [-1.505, 9.333, 10.599], [-4.514, 9.311, 10.691], [-3.017, 3.452, 10.688], [0.151, 3.235, 10.76], [-3.723, 4.642, 12.349], [-1.722, 10.073, 12.452], [0.462, 2.35, 12.604], [-1.303, 5.841, 12.627], [-4.535, 9.144, 12.775], [4.497, 5.969, 12.96], [-1.95, 7.998, 13.877], [-4.263, 6.802, 13.829], [-1.166, 3.729, 13.985], [1.065, 8.741, 14.025], [2.299, 5.135, 14.003], [0.206, 6.396, 14.731], [-5.262, 4.588, 14.864], [1.323, 2.67, 15.08], [3.097, 7.429, 15.369], [-3.552, 9.68, 15.448], [-2.536, 5.548, 15.616], [-1.651, 7.99, 16.4], [-2.574, 12.054, 16.175], [-0.515, 3.993, 16.461], [-4.712, 7.048, 16.458], [1.948, 5.052, 16.603], [0.842, 9.004, 16.576], [-1.543, 10.199, 17.675], [0.463, 1.903, 17.694], [-0.334, 6.261, 17.72], [-4.676, 9.182, 17.913], [2.111, 7.249, 17.933], [-3.699, 5.114, 17.952], [-2.742, 7.542, 18.757], [3.874, 5.465, 18.773], [-1.672, 3.532, 18.772], [-5.512, 6.512, 19.461], [1.086, 4.456, 19.415], [0.12, 8.667, 19.476], [-1.903, 10.182, 20.255], [0.169, 2.075, 20.292], [-0.774, 6.187, 20.246], [-4.346, 9.107, 20.494], [2.282, 7.112, 20.506], [-3.22, 5.151, 20.509], [-2.012, 7.971, 21.607], [-2.971, 12.112, 21.612], [-0.874, 4.017, 21.66], [-4.436, 6.93, 21.914], [2.185, 4.904, 21.838], [1.243, 9.069, 21.858], [-5.338, 4.479, 22.636], [1.276, 2.493, 22.717], [0.29, 6.617, 22.674], [-3.574, 9.591, 23.393], [-1.478, 1.526, 23.321], [-2.504, 5.554, 23.414], [-1.563, 8.047, 24.145], [-2.712, 12.023, 24.184], [-0.536, 3.911, 24.246], [-4.835, 6.904, 24.473], [1.878, 5.0, 24.415], [0.856, 9.091, 24.425], [-1.49, 10.256, 25.548], [0.442, 1.915, 25.62], [-0.463, 6.159, 25.542], [-4.709, 9.132, 25.785], [2.002, 7.207, 25.722], [-3.596, 5.145, 25.815]]}, "structure_relaxed_in_r2scan": {"lattice_angstrom": [[4.557, 6.128, 0.0], [-7.596, 6.128, 0.0], [-4.778, -0.029, 42.144]], "species": ["Rh", "Rh", "Rh", "Rh", "Rh", "Rh", "Sb", "Sb", "Sb", "Rh", "Rh", "Rh", "Rh", "Sb", "Sb", "Rh", "Sb", "Rh", "O", "O", "O", "O", "Ga", "Ga", "Ga", "O", "Ga", "O", "O", "Ga", "O", "Ga", "Ga", "Ga", "O", "O", "O", "O", "O", "O", "O", "O", "Ga", "Ga", "Ga", "Ga", "O", "O", "O", "O", "Ga", "Ga", "Ga", "Ga", "O", "O", "O", "O", "O", "O", "O", "O", "Ga", "Ga", "Ga", "Ga", "O", "O", "O", "O", "Ga", "Ga", "Ga", "Ga", "O", "O", "O", "O", "O", "O", "O", "O", "Ga", "Ga", "Ga", "Ga", "O", "O", "O", "O", "Ga", "Ga", "Ga", "Ga", "O", "O", "O", "O", "O", "O", "O", "O", "Ga", "Ga", "Ga", "Ga", "O", "O", "O", "O", "Ga", "Ga", "Ga", "Ga", "O", "O", "O", "O", "O", "O", "O", "O", "Ga", "Ga", "Ga", "Ga", "O", "O", "O", "O", "Ga", "Ga", "Ga", "Ga", "O", "O", "O", "O", "O", "O", "O", "O", "Ga", "Ga", "Ga", "Ga", "O", "O", "O", "O", "Ga", "Ga", "Ga", "Ga", "O", "O", "O", "O", "O", "O", "O", "O", "Ga", "Ga", "Ga", "Ga", "Ga", "O", "O", "O", "O", "Ga", "Ga", "Ga", "O", "O", "O", "O", "Rh", "Sb", "Sb", "Sb", "Rh", "Rh", "Rh", "Sb", "Rh", "Sb", "Sb", "Rh", "Rh", "Rh", "Rh", "Rh", "Rh", "Sb", "Sb", "Sb", "Rh", "Rh", "Rh", "Rh", "Rh", "Rh", "Sb", "Sb", "Sb", "Rh", "Rh", "Rh", "Rh", "Rh", "Rh", "Sb", "Sb", "Sb", "Rh", "Rh", "Rh", "Rh", "Rh", "Rh", "Sb", "Sb", "Sb", "Rh", "Rh", "Rh", "Rh", "Rh", "Rh", "Sb", "Sb", "Sb", "Rh", "Rh", "Rh", "Rh", "Rh", "Rh", "Sb", "Sb", "Sb"], "cartesian_positions_angstrom": [[2.117, 7.771, -15.584], [-3.499, 5.532, -15.557], [-4.438, 9.638, -15.57], [-1.67, 10.738, -15.034], [0.412, 2.799, -14.69], [-0.841, 6.279, -14.661], [-2.57, 8.056, -14.02], [-0.352, 0.383, -14.019], [-1.881, 3.929, -14.02], [1.884, 5.416, -13.964], [-5.06, 7.284, -13.848], [0.15, 9.095, -13.696], [-3.3, 10.178, -12.867], [1.803, 3.326, -12.535], [0.391, 6.834, -12.513], [-1.906, 1.824, -12.487], [-5.568, 5.214, -12.368], [-3.123, 4.646, -11.848], [2.962, 6.469, -10.748], [0.003, 6.226, -10.684], [-6.038, 6.28, -10.681], [-3.024, 6.267, -10.62], [-3.071, 9.558, -10.399], [-1.652, 3.363, -10.192], [0.06, 9.532, -10.117], [-1.502, 8.545, -10.055], [1.484, 3.279, -9.959], [-0.09, 2.387, -9.811], [-4.517, 8.508, -9.791], [-0.07, 0.442, -9.609], [1.454, 8.47, -9.597], [-1.544, 6.624, -9.483], [1.56, 6.588, -9.455], [-4.529, 6.618, -9.464], [-3.065, 10.832, -8.92], [1.51, 4.707, -8.804], [-1.513, 4.689, -8.811], [-4.572, 4.717, -8.774], [-6.092, 6.777, -8.128], [-0.036, 6.754, -8.109], [-3.025, 6.776, -8.072], [3.036, 6.73, -8.063], [-1.528, 11.005, -7.456], [3.045, 4.862, -7.413], [-0.027, 4.864, -7.406], [-3.043, 4.872, -7.396], [-1.517, 9.087, -7.143], [0.001, 2.954, -7.073], [-4.577, 9.09, -7.075], [-3.038, 2.974, -7.004], [-0.003, 8.098, -6.801], [-1.522, 1.963, -6.792], [-3.041, 8.125, -6.793], [-6.085, 8.072, -6.786], [-3.029, 11.32, -6.271], [-4.573, 5.237, -6.249], [1.507, 5.218, -6.256], [-1.526, 5.233, -6.244], [-0.007, 7.624, -5.025], [-1.515, 1.484, -5.016], [-3.038, 7.64, -5.023], [-6.078, 7.613, -5.015], [-3.038, 10.878, -4.484], [-4.557, 4.751, -4.484], [1.519, 4.751, -4.484], [-1.519, 4.751, -4.484], [0.0, 3.757, -4.196], [-4.557, 9.885, -4.196], [-3.038, 3.757, -4.196], [-1.519, 9.885, -4.196], [0.0, 1.848, -3.866], [-4.557, 7.976, -3.866], [1.519, 7.976, -3.866], [-1.519, 7.976, -3.866], [-3.038, 12.213, -3.178], [-4.557, 6.085, -3.178], [1.519, 6.085, -3.178], [-1.519, 6.085, -3.178], [0.0, 8.141, -2.462], [-1.519, 2.013, -2.462], [-3.038, 8.141, -2.462], [-6.076, 8.141, -2.462], [0.0, 6.251, -1.775], [3.038, 6.251, -1.775], [-3.038, 6.251, -1.775], [-6.076, 6.251, -1.775], [0.0, 4.341, -1.445], [3.038, 4.341, -1.445], [-3.038, 4.341, -1.445], [-1.519, 10.469, -1.445], [0.0, 9.476, -1.156], [-1.519, 3.348, -1.156], [-3.038, 9.476, -1.156], [1.519, 3.348, -1.156], [0.0, 0.476, -0.616], [-4.557, 6.604, -0.616], [1.519, 6.604, -0.616], [-1.519, 6.604, -0.616], [0.0, 9.008, 0.616], [-1.519, 2.88, 0.616], [-3.038, 9.008, 0.616], [1.519, 2.88, 0.616], [0.0, 0.008, 1.156], [-4.557, 6.136, 1.156], [1.519, 6.136, 1.156], [-1.519, 6.136, 1.156], [0.0, 5.143, 1.445], [3.038, 5.143, 1.445], [-3.038, 5.143, 1.445], [-6.076, 5.143, 1.445], [0.0, 3.233, 1.775], [-4.557, 9.361, 1.775], [-3.038, 3.233, 1.775], [-1.519, 9.361, 1.775], [0.0, 1.343, 2.462], [-4.557, 7.471, 2.462], [1.519, 7.471, 2.462], [-1.519, 7.471, 2.462], [0.0, 9.527, 3.178], [-1.519, 3.399, 3.178], [-3.038, 9.527, 3.178], [1.519, 3.399, 3.178], [0.0, 7.636, 3.866], [-1.519, 1.509, 3.866], [-3.038, 7.636, 3.866], [-6.076, 7.636, 3.866], [0.0, 5.727, 4.196], [3.038, 5.727, 4.196], [-3.038, 5.727, 4.196], [-6.076, 5.727, 4.196], [-4.557, 4.734, 4.484], [-1.519, 4.734, 4.484], [-3.038, 10.861, 4.484], [1.519, 4.734, 4.484], [-0.016, 1.834, 5.061], [-4.555, 7.984, 5.03], [1.52, 8.017, 5.0], [-1.508, 7.984, 5.031], [-4.554, 4.272, 6.262], [-1.515, 4.261, 6.265], [-3.031, 10.431, 6.271], [1.53, 4.26, 6.248], [1.512, 7.596, 6.748], [-4.552, 7.487, 6.795], [-1.5, 7.54, 6.806], [-0.017, 1.386, 6.852], [-3.009, 6.529, 7.082], [-6.085, 6.535, 7.112], [0.037, 6.547, 7.147], [2.98, 6.557, 7.204], [0.013, 4.569, 7.396], [3.059, 4.587, 7.411], [-3.042, 4.633, 7.427], [-1.517, 10.773, 7.469], [-4.56, 8.836, 8.087], [-1.518, 8.875, 8.099], [0.037, 2.72, 8.161], [-3.004, 2.727, 8.124], [1.533, 4.766, 8.779], [-4.541, 4.832, 8.796], [-1.434, 4.811, 8.83], [-3.081, 10.95, 8.871], [-3.086, 9.002, 9.487], [1.578, 2.788, 9.554], [0.045, 9.135, 9.526], [1.609, 6.408, 9.466], [-1.475, 3.007, 9.669], [-3.015, 7.098, 9.836], [0.075, 7.217, 9.898], [3.098, 7.207, 9.989], [-6.026, 7.006, 9.974], [-1.454, 6.188, 10.084], [-4.474, 6.028, 10.338], [-3.038, 12.17, 10.384], [-1.553, 9.353, 10.588], [-4.542, 9.283, 10.677], [-3.046, 3.395, 10.67], [0.116, 3.198, 10.762], [-3.762, 4.611, 12.291], [-1.844, 10.103, 12.42], [0.413, 2.299, 12.609], [-1.331, 5.779, 12.648], [-4.529, 9.092, 12.8], [4.327, 5.963, 12.875], [-1.933, 8.003, 13.838], [-4.213, 6.742, 13.811], [-1.237, 3.668, 14.026], [0.981, 8.706, 13.988], [2.23, 5.045, 14.013], [0.173, 6.36, 14.726], [-5.323, 4.523, 14.759], [1.23, 2.711, 15.061], [3.06, 7.335, 15.252], [-3.598, 9.582, 15.508], [-2.506, 5.611, 15.679], [-1.59, 8.041, 16.368], [-2.624, 12.002, 16.096], [-0.499, 4.089, 16.496], [-4.829, 6.972, 16.391], [1.974, 5.04, 16.631], [0.916, 9.017, 16.554], [-1.498, 10.25, 17.639], [0.375, 1.876, 17.631], [-0.2, 6.399, 17.723], [-4.73, 9.087, 17.909], [2.231, 7.279, 17.895], [-3.681, 5.137, 17.949], [-2.674, 7.585, 18.701], [3.886, 5.416, 18.729], [-1.66, 3.548, 18.769], [-5.504, 6.516, 19.451], [1.089, 4.447, 19.436], [0.162, 8.72, 19.496], [-1.9, 10.153, 20.22], [0.192, 2.064, 20.255], [-0.753, 6.203, 20.214], [-4.331, 9.137, 20.478], [2.312, 7.163, 20.495], [-3.189, 5.203, 20.48], [-2.022, 7.947, 21.617], [-2.939, 12.113, 21.582], [-0.879, 4.001, 21.618], [-4.442, 6.956, 21.89], [2.218, 4.952, 21.806], [1.258, 9.112, 21.867], [-5.325, 4.512, 22.594], [1.295, 2.533, 22.654], [0.287, 6.62, 22.626], [-3.547, 9.657, 23.394], [-1.468, 1.53, 23.346], [-2.529, 5.528, 23.405], [-1.614, 8.033, 24.147], [-2.622, 12.082, 24.158], [-0.524, 3.95, 24.196], [-4.742, 6.964, 24.461], [1.882, 5.015, 24.37], [0.809, 9.008, 24.405], [-1.507, 10.233, 25.55], [0.516, 1.998, 25.56], [-0.476, 6.178, 25.529], [-4.68, 9.196, 25.785], [1.993, 7.19, 25.749], [-3.625, 5.086, 25.775]]}}], "notes_on_the_results": {"notes": ["the search could add or remove atoms at the chemical potentials given, as if from a reservoir, and the interface energy includes what that gained; had the two crystals been their only source, with pure elements left over, the same cells would give 1.86 J/m², or less if those elements reacted in turn", "the valence edge is the highest level on the k-mesh, without spin–orbit coupling, so the gap and the hole barrier may be a little over this method's converged values"]}, "run_times": ["structure search with the learned potential PET-MAD, 2 runs (243 to 244 atoms): 1,019 to 1,201 s each on 16 vCPUs (Intel Xeon).", "r²SCAN relaxation, 2 runs (243 to 244 atoms): 804 to 1,069 s each on 16 vCPUs (Intel Xeon).", "r²SCAN single point (244 atoms): 1,008 s on 60 vCPUs (Intel Xeon).", "r²SCAN single point (243 atoms): 361 s on 60 vCPUs (Intel Xeon)."]}